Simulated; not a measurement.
{"formula": "TiV3S8", "space_group": "P6_3mc", "property": "band gap", "method": {"name": "HSE06, without phonons or spin–orbit coupling", "program": "dft", "known_error": "In our tests on 44 magnetic insulators of 3d metals, HSE06 missed the measured gap, mostly an edge of absorption, by 0.7 eV on average, and was usually too wide."}, "notes": ["The least direct gap is taken within one spin.", "HSE06's band edges were sought on its k-mesh, at points where the ground state's bands lie at or near their edges, and where its own levels pointed to a narrower gap. So a place that symmetry doesn't fix is usually taken from those bands, and is only rough.", "HSE06 can open a false gap in a magnetic chalcogenide, pnictide or intermetallic compound of V, Cr, Fe, Co or Ni that is really a metal, or make a real gap far too wide: in one of our tests three times the measured one.", "Coordinates of k are in the reciprocal axes of the conventional cell.", "The remaining notes are on the crystal's structure and ground state.", "r²SCAN can give a metal moments that are too large, or that the real one lacks, and can choose the wrong order."], "caution": "Some of these results are doubtful; see the notes after them.", "structure": {"cell": {"a": 6.759, "c": 11.143}, "sites": [["Ti", "2b", "1/3", "2/3", 0], ["V", "6c", 0.1798, 0.8202, 0.2496], ["S", "2a", 0, 0, 0.1438], ["S", "2b", "1/3", "2/3", 0.3819], ["S", "6c", 0.1676, 0.8324, 0.8584], ["S", "6c", 0.5015, 0.4985, 0.6187]], "relaxed_in": "r²SCAN", "starting_structure": "a calculated one from the Alexandria database"}, "values": {"band_gap_eV": 0.15, "gap_type": "indirect", "valence_top_at": "near k = (0.1, 0.08, 0)", "conduction_bottom_at": "H", "least_direct_gap_eV": 0.36, "least_direct_gap_at": "near k = (0.13, 0.1, 0)"}, "ground_state": {"method": "r²SCAN", "program": "dft", "energy_above_hull_meV_per_atom": 83, "band_gap_eV": 0.0, "magnetic_order": "ferromagnetic", "kind_of_order_is_decided_in_this_method": false}, "notes_on_the_results": {"notes": ["Both edges belong to the majority spin.", "HSE06's state is the lower of two that were found with the d or f orbitals filled differently, by 4 meV per atom.", "The remaining notes are on the crystal's structure and ground state.", "Started from a learned potential's guess instead, DFT relaxes the crystal into another form, with space group P6_3mc and 18.44 Å³ per atom, which is 13 meV per atom lower, and which the energy above the hull doesn't count.", "The magnetic order is undecided, since the lowest states are too close to rank with confidence.", "The ground state's bands, in r²SCAN, touch or overlap only slightly, and that functional can close a real gap."]}, "run_times": {"this_property": ["HSE06 single point with band energies (24 atoms, 48 k-points, bands at 8 k-points, spin-polarised): 8.3 min on 16 vCPUs (Intel Xeon).", "HSE06 single point with band energies, 4 runs (24 atoms, 48 k-points, spin-polarised): from 3.7 min (bands at 8 k-points) to 9.1 min (bands at 21 k-points) on 32 vCPUs (Intel Xeon), summing to 24 min.", "PBEsol+U single point, 8 runs (24 atoms, 18 k-points, spin-polarised): 20 s to 1.9 min each on 4 vCPUs (Intel Xeon), summing to 9.0 min.", "PBEsol+U search for the lowest filling of the orbitals (24 atoms, 18 k-points, spin-polarised, light settings): 11 min on 4 vCPUs (Intel Xeon).", "Together these used 16 vCPU-hours."]}}